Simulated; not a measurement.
{"formula": "Mg9Si5", "space_group": "P6_3/m", "property": "Bader charges", "method": {"name": "r²SCAN, with Bader's analysis of the density", "program": "our DFT code", "known_error": "In our tests on over 100 crystals, our DFT code's and VASP's mean charges of an element differed by 0.01 e in the median, and by about 0.3 e at most, in perchlorates, where our DFT code's match a calculation with all the electrons."}, "notes": ["Sites are numbered by element in the order of the structure's list, and are given only where an element's atoms differ by 0.05 e or more.", "A Bader charge is not an oxidation state: in a salt it's usually smaller, and in an alloy it also counts how the atoms share the space.", "Our own script averages the atoms' charges, and gives any maximum of the density on a bond between two like atoms of a non-metal or metalloid to those atoms."], "caution": "The crystal's structure or ground state is in some doubt; see the notes after the results.", "structure": {"cell": {"a": 7.141, "c": 12.287}, "sites": [["Mg", "6h", 0.3459, 0.0719, 0.25], ["Mg", "12i", 0.0843, 0.679, 0.0831], ["Si", "2c", "1/3", "2/3", 0.25], ["Si", "4e", 0, 0, 0.1007], ["Si", "4f", "1/3", "2/3", 0.5871]], "relaxed_in": "r²SCAN", "starting_structure": "a calculated one from the Materials Project"}, "values": {"mean_charges_e": {"Mg": 1.55, "Si": -2.79}, "charges_of_unlike_sites_e": {"Si1": -3.27, "Si2": -2.2, "Si3": -3.14}, "mean_basin_volumes_Å3": {"Mg": 6.9, "Si": 41.9}}, "ground_state": {"method": "r²SCAN", "program": "our DFT code", "energy_above_hull_meV_per_atom": 70, "magnetic_order": "none"}, "notes_on_the_results": {"notes": ["The remaining notes are on the crystal's structure and ground state.", "Learned potentials relaxed some other structures of this formula and put them higher, and DFT didn't calculate them, so one may still be lower.", "In r²SCAN, a gap as narrow as this crystal's is often half the real one, or less."]}, "run_times": {"this_property": ["Our DFT code, r²SCAN single point with Bader charges (28 atoms, 81 k-points): 11 s on 16 vCPUs (Intel Xeon)."]}}